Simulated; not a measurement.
{"formula": "Mn", "space_group": "Im-3m", "property": "plasma frequency and Fermi velocity", "method": {"name": "r²SCAN", "program": "The DFT code and BoltzTraP2 26.3.1", "known_error": "In our tests on 28 metals, its plasma frequencies missed the measured ones by 13% in the median and were mostly too high, most of all in the magnets Fe and FeSn, at 1.7 and 2.6 times the measured."}, "notes": ["BoltzTraP2 interpolated the bands from 231 irreducible k-points. The sums over the Fermi surface are at 300 K, without spin–orbit coupling. The plasma frequency is Drude's, unscreened. All electrons are taken to have one mean free path λ, which isn't calculated. Correlations that make electrons heavier are left out.", "These are the figures of the magnetic order that is given, and can change much with that order.", "The remaining notes are on the crystal's structure and ground state.", "r²SCAN can give a metal moments that are too large, or that the real one lacks, and can choose the wrong order.", "r²SCAN's large moments on Mn made several metals' volumes over 5% too large in our tests."], "structure": {"cell": {"a": 3.102}, "sites": [["Mn", "2a", 0, 0, 0]], "relaxed_in": "r²SCAN", "starting_structure": "a calculated one from the Alexandria database"}, "values": {"plasma_frequency_eV": 5.94, "rms_fermi_velocity_1e5_m_per_s": 5.35, "resistivity_times_mean_free_path_1e-16_ohm_m2": 7.67}, "ground_state": {"method": "r²SCAN", "program": "dft", "energy_above_hull_meV_per_atom": 0, "magnetic_order": "antiferromagnetic"}, "notes_on_the_results": {"notes": ["On their own k-mesh, these sums have 0.70 states per eV and atom at the Fermi level.", "The remaining notes are on the crystal's structure and ground state.", "The crystal's relaxation began in space group I4/mmm with 1 atom in the primitive cell, and ended within 0.03 Å of the higher symmetry of space group Im-3m."]}, "run_times": {"this_property": ["r²SCAN single point with band energies, 3 runs (2 atoms, 6,750 k-points, spin-polarised): from 12 s (bands at 110 k-points) to 14 s (bands at 320 k-points) on 4 vCPUs (Intel Xeon), summing to 38 s.", "BoltzTraP2, band interpolation and Boltzmann transport, 2 runs (2 atoms, 4 bands): 17 s (231 irreducible k-points) and 18 s (110 irreducible k-points) on 4 vCPUs (AMD EPYC).", "Together these used 4.9 vCPU-minutes."]}}